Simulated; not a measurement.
{"formula": "TeSO4", "space_group": "Ima2", "property": "piezoelectric response", "method": {"name": "r²SCAN, from the Berry phases and stresses of strained cells, the Born charges and the vibrations at Γ, at 0 K", "program": "dft", "known_error": "In our tests of r²SCAN on three crystals like wurtzite, d₃₃ was 2 to 20% from the measured one, and a soft crystal's coefficients, or those whose electrons' and atoms' parts largely cancel, can be much further off."}, "notes": ["The values leave out spin–orbit coupling.", "The remaining notes are on the crystal's structure and ground state.", "The gap in r²SCAN is typically 20 to 30% too narrow, by our tests.", "With spin–orbit coupling a gap in r²SCAN is usually too narrow, so it needn't be nearer the real one than the gap without."], "caution": "Some of these results are doubtful; see the notes after them.", "values": {"largest_longitudinal_e_C_per_m2": null, "largest_longitudinal_d_pC_per_N": null, "largest_shear_d_pC_per_N": null, "size_of_hydrostatic_d_pC_per_N": null, "largest_longitudinal_g_mV_m_per_N": null, "largest_thickness_coupling_k2_percent": null, "largest_shear_thickness_coupling_k2_percent": null, "largest_clamped_film_e31f_C_per_m2": null, "largest_harvesting_figure_GPa": null, "e_C_per_m2": null, "d_pC_per_N": null}, "structure": {"cell": {"a": 6.582, "b": 12.259, "c": 4.478}, "sites": [["Te", "4b", 0.25, 0.1373, 0], ["S", "4b", 0.25, 0.6253, 0.2722], ["O", "4b", 0.25, 0.2012, 0.6138], ["O", "4b", 0.25, 0.5056, 0.1798], ["O", "8c", 0.072, 0.636, 0.5011]], "relaxed_in": "r²SCAN", "starting_structure": "a guess, made by putting other elements into another crystal's structure, and relaxing or resizing it with learned potentials"}, "ground_state": {"method": "r²SCAN", "program": "dft", "energy_above_hull_meV_per_atom": 92, "magnetic_order": "none"}, "notes_on_the_results": {"notes": ["No reliable coefficients were found. A vibration at Γ is imaginary, at 48i cm⁻¹, so in r²SCAN the crystal would distort, unless zero-point motion or heat holds it. The response to a strain is given only at a minimum. That vibration's kinetic energy is 79% O and 15% S. Moving the atoms along the vibration at 48i cm⁻¹ would lower the space group to Cc."]}, "run_times": {"this_property": ["r²SCAN DFPT Γ-point phonons, permittivity and Born charges with their ground state (12 atoms, 48 k-points, 324-point k-mesh for the density and further k-points of its own for the field's response): 50 s on 16 vCPUs (AMD EPYC)."]}}